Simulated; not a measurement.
{"formula": "Ta5Nb2V", "space_group": "Pbam", "property": "Bader charges", "method": {"name": "r²SCAN, with Bader's analysis of the density", "program": "our DFT code", "known_error": "In our tests on over 100 crystals, our DFT code's and VASP's mean charges of an element differed by 0.01 e in the median, and by about 0.3 e at most, in perchlorates, where our DFT code's match a calculation with all the electrons."}, "notes": ["Sites are numbered by element in the order of the structure's list, and are given only where an element's atoms differ by 0.05 e or more.", "A Bader charge is not an oxidation state: in a salt it's usually smaller, and in an alloy it also counts how the atoms share the space.", "Our own script averages the atoms' charges, and gives any maximum of the density on a bond between two like atoms of a non-metal or metalloid to those atoms.", "Electrons between the atoms, as in an electride, count as an atom's unless the density has a maximum there.", "The values leave out spin–orbit coupling.", "The remaining notes are on the crystal's structure and ground state.", "A non-collinear magnetic order, of which none was calculated, may be lower.", "r²SCAN can give a metal moments that are too large, or that the real one lacks, and can choose the wrong order."], "structure": {"cell": {"a": 6.559, "b": 13.116, "c": 3.283}, "sites": [["Ta", "2a", 0, 0, 0], ["Ta", "4g", 0.005, 0.25, 0], ["Ta", "4h", 0.2422, 0.6227, 0.5], ["Nb", "4h", 0.2497, 0.3763, 0.5], ["V", "2c", 0, 0.5, 0]], "relaxed_in": "r²SCAN", "starting_structure": "a calculated one from the Alexandria database"}, "values": {"mean_charges_e": {"Ta": -0.11, "Nb": 0.13, "V": 0.27}, "charges_of_unlike_sites_e": {"Ta1": -0.12, "Ta2": -0.08, "Ta3": -0.13}, "mean_basin_volumes_Å3": {"Ta": 18.6, "Nb": 17.2, "V": 13.7}}, "ground_state": {"method": "r²SCAN", "program": "our DFT code", "energy_above_hull_meV_per_atom": 47, "magnetic_order": "antiferromagnetic"}, "run_times": {"this_property": ["Our DFT code, r²SCAN single point with Bader charges (32 atoms, 180 k-points, spin-polarised): 4.3 min on 16 vCPUs (Intel Xeon)."]}}